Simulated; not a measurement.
{"fragment": "Al(CH3)2Cl", "formula": "AlC2H6Cl", "covered_by": "I*, 9 in the cell, or 6.4 a nm²", "face": "Al₃Ti(110)", "about": "Part of a network of reactions for the thermal atomic layer deposition of Al3Ti on itself. The slab was cut from the crystal at rev-vdW-DF2's lattice (a = 3.833, c = 8.610 Å), and is 8.1 Å thick, with its lowest 57% of atoms held and Al outermost. In rev-vdW-DF2 it had the lowest surface energy of 23 endings of 9 low-index faces that aren't polar, each in its smallest cell, at chemical potentials midway between those of the film's equilibria with its two neighbouring solids. In rev-vdW-DF2's tests of this slab with Cl, CO and an adatom, a finer k-mesh than the energies' moved an energy of adsorption by up to 0.03 eV (1.9%), a wider cell (where the site was the same) by 0.007 eV (0.5%), and more held layers by 0.07 eV (4.5%), where the percentages are of those energies' mean size.", "method": "Plane-wave PAW DFT in our DFT code. rev-vdW-DF2 made the structures and vibrations, from starts that learned potentials proposed, and r²SCAN+rVV10, optB88-vdW and RPBE are single points on those structures. optB88-vdW is close kin to rev-vdW-DF2, so their agreement shows little. RPBE has no dispersion, so it binds large fragments too weakly, to the slab and to each other. A star marks what is adsorbed. Energies are electronic, with no zero-point energy unless they say so. PET-MAD ran with D3 dispersion. The slab is Al66Ti18, with its lowest 48 atoms held, in a cell of 1.40 nm² by 27.5 Å, with a dipole correction. Its k-mesh is 2×2 shifted for structures and 3×3 shifted for energies, which are extrapolated from a Gaussian smearing of 0.2 eV. Each energy had a search for lower electronic states. rev-vdW-DF2's also tested for a magnet, and the other methods have spin only where it found one. In a bond or a structure the slab's atoms are marked (s) and the layer's (l), and z is from the slab's highest atom under the layer alone. Atoms count as bonded within 1.22 times the sum of their covalent radii plus 0.1 Å, and hollows of different stacking aren't told apart. Wavenumbers are with the slab held still, so by the reduced mass the stretch of a bond to one of its atoms is too low, by up to about half where that atom is much the lighter. The layer is held still too, so the stretch of a heavy atom's bond to one of its light atoms can be several times too low. The layer's copies are spectators, and whatever the equation names is added to them. Every structure has that same count, which stay whole on the slab but are arranged anew, and its energy is taken against the layer alone, as its own search arranged it, which needn't be the lowest way. What is added can squeeze the spectators into the rest of a small cell, which can cost more than on a wide face at this coverage. Only a metal atom that is added, bare or in a complex, may bond to spectators, and not if one of its ligands is their like. Any other bond to one counts as another species, and so as another step. Whether such a layer would form, or last at a process's temperature, isn't tested here.", "the_layer_alone_in_rev-vdW-DF2": {"copies_by_their_bonds": {"I to 1 Al": 3, "I to 1 Al and 1 Ti": 2, "I to 2 Al and 1 Ti": 2, "I to 2 Al": 2}}, "known_errors": ["Against 9 binding energies of H, O and small molecules on Ru, Rh and Ir, derived from measurements, the mean absolute error was 0.33 eV (29% of the mean size) in rev-vdW-DF2, 0.49 (43%) in r²SCAN+rVV10, 0.33 (29%) in optB88-vdW and 0.29 (25%) in RPBE. In rev-vdW-DF2, all of them were too strong. RPBE's error is mostly that of NH₃ and two alkanes, which it binds too weakly or not at all. In rev-vdW-DF2, 7 differences between them of over 0.2 eV (0.61 on average) were 25% off, and 100% had the right sign. So rev-vdW-DF2 missed our pass mark (0.2 eV and 25%, with differences under 50% off and 85% right in sign). Trends between faces are barely tested. No measured case had a halogen, a precursor or a large ligand, or was on Mo or a compound.", "In all 26 whole reactions that were checked against tabulated enthalpies (of metal halides, carbonyls and RuO₄), all four methods put the way from the gaseous precursor to the film too far uphill, by a mean 1.6 to 1.9 eV a molecule (47% to 57% of the mean size). Their spread doesn't show this error, and how it's shared among the steps is unknown.", "That check is of clean faces. Among spectators only two values were checked, water's binding among O on Ru and CO's barrier to burning among O on Rh (with 0.44 of a layer, against the measured 0.5), and the mean absolute error was 0.18 eV (20% of the mean size) in rev-vdW-DF2, 0.33 (37%) in r²SCAN+rVV10, 0.18 (21%) in optB88-vdW and 0.27 (30%) in RPBE. These are too few for a pass.", "A lower arrangement may exist. A fragment that is no step's reactant has seldom had such a start.", "Of 161 random states and tops on covered faces, a search twice as long from another seed found one lower by over 0.1 eV for 29 (18%), by 1.12 eV at most, and only a higher one for 25. It found one for 1 of the 2 that had none.", "In 14 random cases with no spin in the narrower cells, VASP's r²SCAN+rVV10 gave the saddles' heights over their two ends within 0.008 eV of this program's on average (1.0% of their mean size), and 0.04 eV at worst."], "search": "The learned potential PET-MAD relaxed 56 starts, and then 48 changes to the lowest. The starts brought the free molecule down onto the layer or into a hole in it, or took its poses from the clean face, so a lower form may lie behind a barrier. Some were set aside, as one of the slab's atoms left its site (3 starts); it broke up (3 starts); a spectator rose out of contact with the slab (2 starts); two spectators came within bonding distance (1 start). Another learned potential relaxed the lowest again. DFT relaxed 5 of the proposed structures.", "reaction": "Al(CH3)2Cl(g) → Al(CH3)2Cl*", "its_energy_eV": {"covered": {"r²SCAN+rVV10": -0.58, "optB88-vdW": -0.57, "RPBE": 0.56, "signs": "differ, but only by RPBE's"}, "clean": {"rev-vdW-DF2": -1.05, "r²SCAN+rVV10": -1.09, "optB88-vdW": -1.03, "RPBE": -0.18}}, "rise_from_the_clean_face_eV": {"r²SCAN+rVV10": 0.51, "optB88-vdW": 0.46, "RPBE": 0.75, "signs": "agree"}, "in_rev-vdW-DF2": {"bonded": "Cl to 1 Al; Al to a spectator's I", "bonded_on_the_clean_face": "Al to 4 Al and 1 Ti; Cl to 2 Al", "bonds_to_the_slab_Å": {"Cl10–Al(s)": [2.33]}, "own_bonds_Å": {"Al1–C2": 1.96, "Al1–C6": 1.95, "Al1–Cl10": 2.37}, "bader_charge_e": -0.08, "bader_charges_e": {"Al1": 2.23, "C2": -0.73, "C6": -0.72, "Cl10": -0.88}, "work_function_eV": {"the_layer_alone": 4.92, "with_it": 4.75}, "to_the_nearest_spectators_Å": ["Al1–I(l) 2.71", "Cl10–I(l) 3.55", "Cl10–I(l) 3.58"], "structure_Å": "Al1 0.00 0.00 4.32; C2 -0.90 1.66 4.84; H3 -0.72 1.83 5.92; H4 -0.54 2.55 4.31; H5 -1.99 1.60 4.69; C6 0.50 -1.46 5.52; H7 -0.40 -1.94 5.93; H8 1.09 -1.07 6.36; H9 1.09 -2.24 5.02; Cl10 -1.31 -0.99 2.61; Al(s) -0.28 -0.35 0.62; I(l) 2.19 0.56 2.82; I(l) -1.15 2.24 1.16; I(l) 0.90 -3.78 2.17"}, "notes": ["Al(CH3)2Cl* is bound differently on the clean face (Al to 4 Al and 1 Ti; Cl to 2 Al), so the two faces' values are of unlike states."], "doubts": ["Some of these results are doubtful; see the notes after them."], "notes_on_the_results": {"doubts": ["Al(CH3)2Cl*, with the layer, moves an atom of the slab by about 1.58 Å, so it doesn't simply lie on the face as that was cut.", "In rev-vdW-DF2 1 of 5 starts of Al(CH3)2Cl* didn't stay as they were. The lowest of those moved an atom of the surface by 1.9 Å, 0.07 eV above the given state.", "In rev-vdW-DF2 3 of 4 starts of Al(CH3)2Cl* on the clean face didn't stay as they were. The lowest of those became Al(CH3)Cl* + CH3*, 0.35 eV below the given state, which may be short-lived."]}, "run_times": ["a search for a fragment's layers with the learned potential PET-MAD (102 atoms): 2,331 s on 16 vCPUs (AMD EPYC).", "anneals by molecular dynamics, and relaxations with a learned potential, and not DFT (93 atoms): 126 s on one shared H100.", "relaxations with a learned potential, and not DFT, 2 runs (93 to 103 atoms): 2 to 3 s each on one shared H100.", "rev-vdW-DF2 relaxation of a slab in our DFT code, 10 runs (93 to 103 atoms): 80 to 493 s each on 16 vCPUs (AMD EPYC, Intel Xeon).", "rev-vdW-DF2 single point on a slab in our DFT code, with a search for lower electronic states, 6 runs (93 to 103 atoms): 29 to 300 s each on 16 vCPUs (AMD EPYC, Intel Xeon).", "a search for a fragment's poses with the learned potential PET-MAD (94 atoms): 1,115 s on 16 vCPUs (Intel Xeon).", "a search for a fragment's poses among spectators with the learned potential PET-MAD (103 atoms): 727 s on 16 vCPUs (Intel Xeon).", "r²SCAN+rVV10 single point on a slab in our DFT code, with a search for lower electronic states, 3 runs (93 to 103 atoms): 213 to 256 s each on 16 vCPUs (AMD EPYC, Intel Xeon).", "optB88-vdW single point on a slab in our DFT code, with a search for lower electronic states, 3 runs (93 to 103 atoms): 48 to 71 s each on 16 vCPUs (AMD EPYC, Intel Xeon).", "RPBE single point on a slab in our DFT code, with a search for lower electronic states, 3 runs (93 to 103 atoms): 44 to 145 s each on 16 vCPUs (AMD EPYC, Intel Xeon).", "rev-vdW-DF2 force constants of an adsorbate by finite differences in our DFT code, 2 runs (103 atoms): 452 to 921 s each on 16 vCPUs (AMD EPYC, Intel Xeon)."]}